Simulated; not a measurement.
{"formula": "Y3MgAg4", "space_group": "P4/mmm", "property": "Bader charges", "method": {"name": "r²SCAN, with Bader's analysis of the density", "program": "our DFT code", "known_error": "In our tests on over 100 crystals, our DFT code's and VASP's mean charges of an element differed by 0.01 e in the median, and by about 0.3 e at most, in perchlorates, where our DFT code's match a calculation with all the electrons."}, "notes": ["A Bader charge is not an oxidation state: in a salt it's usually smaller, and in an alloy it also counts how the atoms share the space.", "Our own script averages the atoms' charges, and gives any maximum of the density on a bond between two like atoms of a non-metal or metalloid to those atoms.", "Electrons between the atoms, as in an electride, count as an atom's unless the density has a maximum there."], "structure": {"cell": {"a": 5.015, "c": 7.177}, "sites": [["Y", "1a", 0, 0, 0], ["Y", "1b", 0, 0, 0.5], ["Y", "1c", 0.5, 0.5, 0], ["Mg", "1d", 0.5, 0.5, 0.5], ["Ag", "4i", 0, 0.5, 0.2581]], "relaxed_in": "r²SCAN", "starting_structure": "a calculated one from the Alexandria database"}, "values": {"mean_charges_e": {"Y": 1.6, "Mg": 1.46, "Ag": -1.57}, "mean_basin_volumes_Å3": {"Y": 16.8, "Mg": 7.8, "Ag": 30.6}}, "ground_state": {"method": "r²SCAN", "program": "our DFT code", "energy_above_hull_meV_per_atom": 34, "magnetic_order": "none"}, "run_times": {"this_property": ["Our DFT code, r²SCAN single point with Bader charges (8 atoms, 490 k-points): 16 s on 4 vCPUs (AMD EPYC)."]}}